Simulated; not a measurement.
{"formula": "Ca2Pt4P3", "space_group": "I-4m2", "property": "surface energy and work function", "of": {"face": "(1 0 1)", "terminations": ["half a plane of Ca, with Pt at 0.52 Å, Ca at 1.04 Å and P at 1.52 Å beneath it as cut", "half a plane of Ca, with Pt at 0.71 Å beneath it as cut"]}, "method": {"name": "r²SCAN on a slab", "program": "dft", "known_error": "In our r²SCAN tests, work functions were 0.2 eV too low on average and up to 0.7 (37 faces of 16 crystals), and five elements' mean surface energies within 21% of measurement; compounds' are untested."}, "notes": ["The surface stress is rough: in our test on one face of a metal, it went from 0.8 to 1.9 N/m with the mesh and the thickness.", "The cut leaves half of one plane on each side, and a face that ends in a whole plane can have very different values.", "The cut breaks 17.5 Ca–Pt (3.16 to 3.20 Å), 12.5 Ca–P (3.08 to 3.09 Å), 7.5 Pt–P (2.31 to 2.49 Å) and 5.0 Pt–Pt (2.90 Å) bonds per nm², for the two new faces together.", "The slab's two sides differ, so its energy and stress are their means, and any pair of numbers is in the order of the terminations.", "The slab is bare and stoichiometric. A learned potential (PET-OMat) chose its cut and starting positions, from which r²SCAN relaxed it, with its middle held. A reconstruction may have been missed, and no other thickness was tried.", "The values leave out spin–orbit coupling."], "structure": {"cell": {"a": 4.106, "c": 19.044}, "sites": [["Ca", "4e", 0, 0, 0.1292], ["Pt", "4e", 0, 0, 0.306], ["Pt", "4f", 0, 0.5, 0.5], ["P", "2c", 0, 0.5, 0.25], ["P", "4e", 0, 0, 0.4258]], "relaxed_in": "r²SCAN", "starting_structure": "a calculated one, made by putting other elements into a structure from the Materials Project or the Crystallography Open Database and relaxing it with the learned potential PET-OMat", "slab": {"atoms": 54, "thickness_A": 12.0, "surface_cell": {"a": 8.21, "b": 9.96, "gamma": 101.9}}}, "values": {"mean_surface_energy_J_per_m2": 1.26, "work_function_eV": [3.49, 3.57], "mean_tensile_surface_stress_averaged_over_directions_N_per_m": 0.8, "outer_atoms_move_out_from_slab_middle_A": [{"Ca": -0.21}, {"Ca": -0.26}]}, "ground_state": {"method": "r²SCAN", "program": "dft", "energy_above_hull_meV_per_atom": 12, "magnetic_order": "none"}, "notes_on_the_results": {"notes": ["Another cut of this face gives 1.25 J/m², as the mean of its two sides."]}, "run_times": {"this_property": ["The learned potential PET-OMat, first guess at the structure, which DFT may not use (9 atoms): 8 s on 4 vCPUs (AMD EPYC).", "The learned potential PET-OMat, screening and relaxations of candidate slabs, 3 runs (at most 112 atoms): from 48 s (1 face) to 3.1 min (12 faces) on 16 vCPUs (AMD EPYC), summing to 4.8 min.", "r²SCAN relaxation in a fixed cell, 4 runs (cell with vacuum): from 1.7 min (27 atoms, 36 k-points, 7 steps) to 7.5 min (45 atoms, 28 k-points, 6 steps) on 16 vCPUs (Intel Xeon), summing to 14 min.", "r²SCAN single point, 8 runs: from 54 s (9 atoms, 1,428 k-points) to 3.3 min (54 atoms, 42 k-points, cell with vacuum) on 16 vCPUs (Intel Xeon), summing to 16 min.", "Together these used 9.3 vCPU-hours.", "These runs were for 4 cuts of its faces together."]}}